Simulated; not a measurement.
{"formula": "Li10N3Br", "space_group": "P-6m2", "property": "surface energy and band edges", "of": {"face": "(1 0 -1 1)", "terminations": ["N, with half a plane of Li at 0.08 Å and 2 Li at 0.79 Å beneath it as cut", "half a plane of Li, with 2 Li at 0.58 Å beneath it as cut"]}, "method": {"name": "r²SCAN on a slab", "program": "dft"}, "notes": ["The cut isn't flat, but goes round some atoms.", "The cut breaks 10.9 Li–N (1.92 to 2.06 Å) and 5.5 Li–Br (2.88 Å) bonds per nm², besides 5.5 Li–Br (3.42 Å) contacts, for the two new faces together.", "The slab's two sides differ, so its energy and stress are their means, and any pair of numbers is in the order of the terminations.", "The slab is bare and stoichiometric. A learned potential (PET-OMat) chose its cut.", "The remaining notes are on the crystal's structure and ground state.", "The gap in r²SCAN is typically 20 to 30% too narrow, by our tests."], "caution": "Some of these results are doubtful; see the notes after them.", "structure": {"cell": {"a": 7.363, "c": 3.846}, "sites": [["Li", "1a", 0, 0, 0], ["Li", "3j", 0.1653, 0.8347, 0], ["Li", "3j", 0.5547, 0.4453, 0], ["Li", "3k", 0.8415, 0.1585, 0.5], ["N", "3j", 0.8419, 0.1581, 0], ["Br", "1d", "1/3", "2/3", 0.5]], "relaxed_in": "r²SCAN", "starting_structure": "a calculated one from the Materials Project", "slab": {"atoms": 84, "thickness_A": 19.8, "surface_cell": {"a": 7.36, "b": 8.31, "gamma": 63.7}}}, "values": {"mean_surface_energy_J_per_m2": null, "ionisation_energy_eV": null, "electron_affinity_eV": null}, "ground_state": {"method": "r²SCAN", "program": "dft", "energy_above_hull_meV_per_atom": 0, "magnetic_order": "none"}, "notes_on_the_results": {"notes": ["Those differ slightly, which adds to the error of any difference between the runs, and can by itself fail a check.", "As cut, the slab has an electric field inside, from a polar cut or from charge that passes between its sides, and it wasn't relaxed. Another termination of this face needn't have one. Such a field tilts a slab's levels, and makes its energy depend on its thickness. So its figures are unreliable, and none is given as a value."], "on_the_method": {"known_error": "None applies, since it gives no value."}}, "run_times": {"this_property": ["The learned potential PET-OMat, first guess at the structure, which DFT may not use (14 atoms): 9 s on 4 vCPUs (Intel Xeon).", "The learned potential PET-OMat, screening and relaxations of candidate slabs, 6 runs (at most 128 atoms): from 87 s (1 face) to 6.9 min (10 faces) on 16 vCPUs, summing to 17 min.", "r²SCAN single point (42 atoms, 18 k-points, cell with vacuum): 95 s on 4 vCPUs (Intel Xeon).", "r²SCAN single point (42 atoms, 120 k-points, cell with vacuum): 66 s on 16 vCPUs (AMD EPYC).", "r²SCAN single point, 8 runs: from 6 s (14 atoms, 63 k-points) to 25 s (28 atoms, 48 k-points) on 4 vCPUs (Intel Xeon), summing to 1.9 min.", "r²SCAN single point, 26 runs: from 7 s (14 atoms, 1,088 k-points) to 4.5 min (168 atoms, 35 k-points, cell with vacuum) on 16 vCPUs, summing to 27 min.", "r²SCAN single point with band energies (14 atoms, 54 k-points, bands at 1 k-point): 6 s on 4 vCPUs (Intel Xeon).", "HSE06 single point (14 atoms, 54 k-points): 8 s on 16 vCPUs (AMD EPYC).", "Together these used 12 vCPU-hours.", "These runs were for 10 cuts of its faces together."]}}